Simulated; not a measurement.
{"formula": "C13H7Cl3O3", "space_group": "P-1", "property": "band gap", "method": {"name": "HSE06, without phonons or spin–orbit coupling, but for the values that name the coupling", "program": "dft", "known_error": ""}, "notes": ["Coordinates of k are in the reciprocal axes of the conventional cell."], "values": {"band_gap_eV": 3.12, "gap_type": "direct", "valence_top_at": "zone-boundary point k = (0.5, 0.5, −0.5)", "conduction_bottom_at": "zone-boundary point k = (0.5, 0.5, −0.5)", "least_direct_gap_eV": 3.12, "band_gap_with_spin_orbit_eV": 3.12}, "structure": {"cell": {"a": 5.792, "b": 9.211, "c": 11.893, "alpha": 108.19, "beta": 99.18, "gamma": 93.31}, "sites": [["C", "2i", 0.0559, 0.4911, 0.3075], ["C", "2i", 0.076, 0.7073, 0.4896], ["C", "2i", 0.0891, 0.9216, 0.6717], ["C", "2i", 0.134, 0.0462, 0.3762], ["C", "2i", 0.1496, 0.2592, 0.5592], ["C", "2i", 0.1634, 0.471, 0.7401], ["C", "2i", 0.1579, 0.3615, 0.2333], ["C", "2i", 0.1735, 0.5807, 0.4208], ["C", "2i", 0.1923, 0.8012, 0.6061], ["C", "2i", 0.2245, 0.7048, 0.8935], ["C", "2i", 0.2506, 0.1344, 0.4888], ["C", "2i", 0.2659, 0.3502, 0.6756], ["C", "2i", 0.3211, 0.771, 0.0301], ["H", "2i", 0.1781, 0.9933, 0.7609], ["H", "2i", 0.2125, 0.9505, 0.3228], ["H", "2i", 0.3175, 0.7703, 0.8481], ["H", "2i", 0.3429, 0.5525, 0.4566], ["H", "2i", 0.3633, 0.7753, 0.6422], ["H", "2i", 0.4221, 0.1106, 0.526], ["H", "2i", 0.4349, 0.3252, 0.7145], ["O", "2i", 0.0186, 0.2772, 0.1253], ["O", "2i", 0.2681, 0.5516, 0.8563], ["O", "2i", 0.3532, 0.3268, 0.2567], ["Cl", "2i", 0.1707, 0.6694, 0.1078], ["Cl", "2i", 0.2783, 0.9677, 0.0824], ["Cl", "2i", 0.3767, 0.252, 0.9462]], "relaxed_in": "r²SCAN+rVV10", "starting_structure": "a measured one from the Crystallography Open Database"}, "ground_state": {"method": "r²SCAN+rVV10", "program": "dft", "energy_above_hull_meV_per_atom": 272, "band_gap_eV": 2.45, "magnetic_order": "none"}, "notes_on_the_results": {"notes": ["Spin–orbit coupling doesn't change the gap in r²SCAN on this structure, and so is taken not to change HSE06's."]}, "run_times": {"this_property": ["HSE06 single point with band energies (52 atoms, 20 k-points, bands at 8 k-points): 50 s on 32 vCPUs (Intel Xeon).", "r²SCAN single point, 2 runs (52 atoms): 8 s (16 k-points) and 23 s (72 k-points) on 16 vCPUs (Intel Xeon).", "r²SCAN single point with band energies, 2 runs (52 atoms, 16 k-points): 28 s (bands at 80 k-points) and 34 s (bands at 45 k-points) on 16 vCPUs (Intel Xeon).", "r²SCAN+SOC single point with band energies (52 atoms, 16 k-points, with a search for the band edges over many further k-points): 35 s on 16 vCPUs (Intel Xeon).", "Together these used 61 vCPU-minutes.", "Of these, the runs added for a study of the band edges with spin–orbit coupling (methods run: r²SCAN, r²SCAN+SOC) used 34 vCPU-minutes.", "A calculation may also rest on runs that weren't added for it."]}}